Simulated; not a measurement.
{"formula": "La3Co2Zn3", "space_group": "Cmcm", "property": "orbital make-up of the electronic states", "method": {"name": "r²SCAN, with Löwdin's projections of the states", "program": "our DFT code", "known_error": "In our tests on 61 crystals, our DFT code and VASP agreed within 0.05 eV on a centre and 1 point on a share nine times in ten, but another choice of orbitals often changes a share by 10 to 60% of itself, and typically moves a centre by 0.1 eV, or by 0.3 for an early metal's d and 0.7 for a metal's p."}, "notes": ["Our DFT code projects the states on free atoms' orbitals, made orthogonal by Löwdin's method, and our own script averages over energy, so counts and shares are approximate.", "A shell's centre is the mean energy of the middle 80% of its filled states, over all its element's atoms, and its marks are the means around their 10% and 90% points. Its count includes its share of the bonds, so a formally empty shell has one too.", "In our tests against measurement (in arXiv:1505.05245 and arXiv:2007.11150), r²SCAN put the d states of Zn and Cd 1.6 to 3.2 eV too high.", "Energies are from the Fermi level, and states are counted down to −12 eV, or −17 for La 5d and Zn 3d. A shell may have gaps between its marks, so its centre is a mean and needn't be a level. Weight in a distant band can pull a mark far out, and the centre too.", "Densities of states are of both spins, and are converged to about 5%, except beside narrow peaks and in dips. Those at the Fermi level are averaged over about 0.1 eV, so beside a steep edge they take in its tail.", "The rest of the states lies in shells that aren't named, such as most elements' outer s, or in no orbital, as between the atoms. Most metals' empty p shells aren't projected on, so their neighbours' counts and shares take in part of that weight.", "The d shell of La is wide enough to take in part of the neighbours' states, so its weight in the filled states and at the Fermi level can be too high.", "The f shell of La is empty in the free atom, so its count is mixed in from other states, and its weight in the filled states and at the Fermi level depends much on the projection.", "The remaining notes are on the crystal's structure and ground state.", "r²SCAN puts the magnetic metals Cr, Fe and Co too low in energy beside many of their compounds, so one that has been made can seem unstable, most of all where that element is among its competing phases.", "r²SCAN can give a metal moments that are too large, or that the real one lacks, and can choose the wrong order."], "values": {"filled_shells": {"La 5d": {"electrons_per_atom": 2.6, "centre_eV": -1.77, "lower_mark_eV": -4.8, "upper_mark_eV": -0.3}, "La 4f": {"electrons_per_atom": 0.2, "centre_eV": -1.17, "lower_mark_eV": -3.7, "upper_mark_eV": -0.2}, "Co 3d": {"electrons_per_atom": 7.9, "centre_eV": -1.84, "lower_mark_eV": -2.9, "upper_mark_eV": -0.8}, "Zn 3d": {"electrons_per_atom": 9.9, "centre_eV": -7.27, "lower_mark_eV": -7.5, "upper_mark_eV": -7.0}}, "states_at_the_fermi_level_per_eV_per_atom": 0.71, "mean_states_per_eV_per_atom_in_ranges_from_the_fermi_level": {"−1.5 to 0 eV": 1.07, "−0.3 to 0 eV": 0.71, "0 to 0.3 eV": 0.67, "0 to 1.5 eV": 0.92}, "shares_at_the_fermi_level_percent": {"La 5d": 47, "Co 3d": 20, "La 4f": 6, "Zn 3d": 1, "the rest": 26}, "states_at_the_fermi_level_per_eV_per_atom_of_its_element": {"La 5d": 0.88, "La 4f": 0.11, "Co 3d": 0.57, "Zn 3d": 0.012}}, "structure": {"cell": {"a": 3.849, "b": 10.937, "c": 16.733}, "sites": [["La", "4c", 0, 0.1707, 0.25], ["La", "8f", 0, 0.451, 0.1047], ["Co", "8f", 0, 0.2581, 0.6168], ["Zn", "4c", 0, 0.8793, 0.25], ["Zn", "8f", 0, 0.1786, 0.0312]], "relaxed_in": "r²SCAN", "starting_structure": "a calculated one from the Alexandria database"}, "ground_state": {"method": "r²SCAN", "program": "our DFT code", "energy_above_hull_meV_per_atom": 97, "magnetic_order": "antiferromagnetic"}, "notes_on_the_results": {"notes": ["Within 1.5 eV of the Fermi level the density of states, per eV and atom and averaged over about 0.1 eV, is highest (1.87) at −1.25 eV. It stays above half of that from −1.43 to −0.83 eV. Within 1.5 eV of the Fermi level it is lowest (0.64) at +0.20 eV."]}, "run_times": {"this_property": ["Our DFT code, r²SCAN single point with density of states (32 atoms, 108 k-points, 408-point k-mesh for the density of states, spin-polarised): 4.6 min on 16 vCPUs (AMD EPYC)."]}}